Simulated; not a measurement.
{"material": "amorphous Sb₃₅Ag₇Se₅₈", "nominal_atomic_percent": {"Ag": 7.0, "Sb": 35.0, "Se": 58.0}, "how_its_cells_were_made": "The learned potential PET-MAD-S 1.6 cooled 6 melts of about 100 atoms (starting temperature 1000 to 1200 K) at 8.2 to 9.2 K/ps, under 1 GPa and with its pressure corrected to DFT's, to 45% of their starting temperature, and then to 300 K in a few ps. VASP, in r²SCAN+rVV10 without spin, then relaxed each glass's atoms and volume at 0 K. The melts were cooled under a load, which was chosen to bring six trial glasses near their measured densities. So fast a quench leaves more disorder than a real glass has, and the composition may really crystallise or unmix.", "cell": "Number 5 of 6. One cell's values scatter about the glass's.", "atoms_in_the_cell": {"Ag": 7, "Sb": 35, "Se": 58}, "structure": {"method": "A learned potential's quench, last relaxed in r²SCAN+rVV10 by our DFT code.", "cubic_cell_side_angstrom": 14.329, "positions_angstrom": {"Ag": [[2.86, 9.6, 4.41], [10.91, 10.4, 6.5], [3.74, 10.2, 12.09], [14.28, 2.54, 3.02], [3.02, 0.54, 10.34], [3.74, 6.27, 7.85], [1.46, 10.06, 14.05]], "Sb": [[5.15, 4.09, 3.11], [2.51, 6.64, 2.07], [2.14, 13.88, 0.31], [8.5, 3.33, 6.04], [13.22, 4.99, 6.4], [8.51, 10.47, 11.65], [3.57, 5.89, 12.25], [10.07, 6.56, 8.82], [10.13, 7.93, 3.42], [6.84, 7.31, 1.15], [10.44, 3.6, 12.23], [3.8, 14.16, 7.19], [10.11, 0.22, 6.91], [2.29, 3.66, 0.05], [6.02, 2.32, 13.55], [0.14, 8.15, 8.69], [13.47, 5.95, 11.03], [7.02, 6.85, 6.27], [0.48, 1.59, 7.49], [12.3, 9.28, 11.22], [7.28, 11.23, 8.01], [6.86, 10.27, 4.41], [6.43, 13.58, 11.07], [10.01, 3.36, 2.5], [11.28, 14.04, 3.21], [6.33, 3.24, 9.47], [4.32, 13.66, 3.56], [12.07, 12.9, 9.49], [8.78, 0.37, 0.34], [13.75, 2.4, 11.68], [5.3, 10.82, 0.86], [13.72, 8.34, 4.87], [3.06, 10.38, 8.13], [0.7, 11.92, 11.55], [12.35, 9.64, 0.67]], "Se": [[14.3, 12.55, 13.97], [5.74, 4.69, 6.98], [5.16, 5.27, 0.76], [0.59, 4.86, 1.71], [0.5, 1.79, 14.09], [9.44, 5.74, 5.95], [8.52, 9.73, 2.41], [1.55, 4.95, 10.76], [8.68, 11.68, 5.76], [4.07, 8.61, 6.59], [3.1, 12.75, 11.84], [1.4, 13.86, 6.25], [2.94, 11.46, 1.53], [8.81, 13.04, 12.01], [13.83, 8.38, 13.19], [13.63, 12.75, 3.17], [6.76, 5.33, 10.95], [12.76, 6.07, 4.02], [0.48, 10.4, 7.42], [12.03, 1.78, 1.81], [11.79, 8.08, 7.49], [10.76, 0.76, 9.34], [12.21, 12.91, 6.89], [11.03, 2.46, 5.75], [12.47, 4.17, 9.5], [0.64, 3.25, 5.45], [2.51, 8.7, 10.02], [0.07, 14.1, 10.22], [11.53, 1.23, 12.43], [7.07, 13.79, 8.52], [3.56, 5.76, 4.31], [10.16, 12.71, 1.25], [3.96, 2.35, 12.08], [10.91, 7.52, 0.94], [12.77, 4.52, 13.19], [3.51, 2.31, 1.95], [8.3, 1.43, 2.77], [11.33, 11.01, 12.9], [9.59, 10.86, 9.24], [7.67, 1.88, 11.5], [7.85, 6.01, 3.07], [5.0, 8.76, 2.47], [1.1, 6.43, 6.97], [6.57, 12.32, 2.74], [3.31, 8.14, 13.54], [8.78, 3.08, 8.58], [1.04, 0.01, 2.77], [11.88, 9.99, 3.96], [5.0, 6.81, 10.25], [6.17, 14.12, 0.08], [2.88, 2.19, 8.35], [10.45, 7.49, 11.38], [7.85, 7.97, 8.45], [5.12, 1.11, 5.3], [4.08, 11.81, 5.33], [9.14, 4.05, 0.1], [6.04, 10.85, 10.79], [1.0, 8.74, 2.8]]}}, "density": {"method": "The volume that VASP's r²SCAN+rVV10 gave after the learned potential's quench.", "known_error": "It was about 4% under the measured density in 32 chalcogenide glasses and films.", "g_per_cm3": 5.42}, "thermal_conductivity": {"method": "Calculated by the harmonic theory of Allen and Feldman, in r²SCAN+rVV10 without spin, by our plane-wave PAW DFT code. That relaxed the cell's atoms again at its volume, to 0.003 eV/Å, and found its force constants by perturbation theory, at 420 eV and Γ. They were interpolated to 4×4×4 wavevectors, with the long-ranged forces of the Born charges. A mode's diffusivity sums its couplings to the others by the heat flux, and we gave that sum's delta function a Gaussian's standard deviation of 0.33 meV, which is four spacings of the lower half of the modes. The modes have Bose–Einstein statistics, and the structure is frozen at every temperature. Anharmonicity, the long free paths of sound waves, any electrons' heat and a film's interfaces are left out.", "known_error": "It usually reads low, and it failed its check on changes. For about 35 chalcogenide glasses and films at room temperature, it gave a median of about 0.75 of the measured value, and 0.6 to 1.15 for eight in ten. Most bulk selenides read about 0.7, as did Ge₂Sb₂Te₅, the best-measured film, while one laboratory's films and two Te-rich glasses mostly read high. It followed the changes among bulk Ge–Ga–Se glasses, but among like tellurides it did worse than assuming none. Other temperatures are unchecked, and many such glasses soften or crystallise below 600 K.", "at_300_k_w_per_m_k": 0.173, "along_x_y_and_z_at_300_k_w_per_m_k": [0.173, 0.181, 0.164], "by_temperature_w_per_m_k": {"100 K": 0.153, "150 K": 0.164, "200 K": 0.169, "250 K": 0.171, "300 K": 0.173, "400 K": 0.174, "500 K": 0.175, "600 K": 0.175}}, "run_times": ["r²SCAN+rVV10 relaxation, perturbation theory with a field and Allen–Feldman sums in our DFT code (100 atoms): 3,821 s on 16 vCPUs (AMD EPYC)."]}